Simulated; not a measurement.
{"formula": "BiSeI", "space_group": "Pnma", "property": "Seebeck coefficient against doping and temperature", "of": {"carriers": "electrons"}, "method": {"name": "Boltzmann equation at a constant relaxation time, on HSE06's bands with spin–orbit coupling, as our own script fitted them to its levels and r²SCAN's", "program": "The DFT code and BoltzTraP2 26.3.1", "known_error": "In our only tests with gaps over 1 eV in r²SCAN, on three oxides and TiCoSb, whose gaps reach 2.2 eV, it fell short of all 14 measured coefficients, typically by a third. Our checks add no k-points between the lines that a note describes, so a value can occasionally be off by several times what they show, above all where many bands cross near an edge, as in a supercell."}, "notes": ["Each mass is that of one parabolic band with as many electrons and the same conductivity or Seebeck coefficient.", "The values without an axis are for grains of all orientations side by side.", "While one sign of carrier conducts, the coefficient depends on how the relaxation time changes with energy, and not on its length. The second set of values has scattering in proportion to the density of states, which in doped crystals missed measurements by more, nearly always falling short, and sometimes had the wrong sign.", "The highest power factor is sought among the dopings of 10¹⁷ to 10²¹ per cm³ that give the coefficient the carriers' own sign, and leave the Fermi level within 0.5 eV of the gap.", "Doping only moves the Fermi level in the static crystal's bands, which is crude at 10²¹ per cm³. Phonon drag and polarons are left out, and whether the crystal can be so doped or so heated isn't calculated.", "The remaining notes are on the crystal's structure and ground state.", "Without spin–orbit coupling, the gap in r²SCAN+rVV10 of a compound of Pb, Bi or Po can be far wider than the real one, as it is in PbTe and Bi₂Te₃.", "With spin–orbit coupling a gap in r²SCAN+rVV10 is usually too narrow, so it needn't be nearer the real one than the gap without."], "values": {"net_doping_per_cm3": [1e+18, 1e+19, 1e+20, 1e+21], "seebeck_coefficient_microvolt_per_K": {"300 K": [-576, -377, -178, -19], "600 K": [-628, -430, -230, -44], "900 K": [-654, -459, -260, -68]}, "seebeck_coefficient_with_scattering_by_density_of_states_microvolt_per_K": {"300 K": [-568, -369, -171, -9], "600 K": [-619, -420, -221, -29], "900 K": [-644, -447, -248, -48]}, "seebeck_coefficient_by_axis_microvolt_per_K": {"a": {"300 K": [-575, -376, -176, 4], "600 K": [-620, -421, -220, -29], "900 K": [-640, -448, -249, -64]}, "b": {"300 K": [-574, -376, -178, -21], "600 K": [-629, -430, -232, -45], "900 K": [-656, -460, -261, -68]}, "c": {"300 K": [null, null, -181, -23], "600 K": [-629, -430, -230, -48], "900 K": [-652, -460, -261, -70]}}, "conductivity_over_relaxation_time_1e18_per_ohm_m_s": {"300 K": [0.037, 0.37, 3.7, 27], "600 K": [0.035, 0.35, 3.5, 26], "900 K": [0.032, 0.32, 3.1, 24]}, "conductivity_over_relaxation_time_by_axis_1e18_per_ohm_m_s": {"a": {"300 K": [0.011, 0.11, 1.2, 6.5], "600 K": [0.011, 0.11, 1.0, 6.1], "900 K": [0.0092, 0.091, 0.89, 5.9]}, "b": {"300 K": [0.081, 0.81, 8.1, 62], "600 K": [0.077, 0.77, 7.6, 58], "900 K": [0.071, 0.7, 6.9, 54]}, "c": {"300 K": [null, null, 1.9, 14], "600 K": [0.018, 0.18, 1.7, 13], "900 K": [0.016, 0.16, 1.6, 12]}}, "undoped_seebeck_coefficient_microvolt_per_K": {"600 K": -404, "900 K": -325}, "undoped_seebeck_coefficient_with_scattering_by_density_of_states_microvolt_per_K": {"600 K": -808, "900 K": -642}, "undoped_seebeck_coefficient_by_axis_microvolt_per_K": {"a": {"600 K": null, "900 K": null}, "b": {"600 K": -688, "900 K": -492}, "c": {"600 K": null, "900 K": -39}}, "undoped_conductivity_over_relaxation_time_1e18_per_ohm_m_s": {"600 K": 2e-05, "900 K": 0.0028}, "undoped_conductivity_over_relaxation_time_by_axis_1e18_per_ohm_m_s": {"a": {"600 K": 8.5e-06, "900 K": 0.0011}, "b": {"600 K": 3.8e-05, "900 K": 0.0055}, "c": {"600 K": 1.4e-05, "900 K": 0.0018}}, "undoped_carriers_of_each_sign_per_cm3": {"600 K": 380000000000000.0, "900 K": 6.2e+16}, "fermi_level_above_the_conduction_band_bottom_eV": {"300 K": [-0.12, -0.06, 0.01, 0.22], "600 K": [-0.27, -0.16, -0.03, 0.22], "900 K": [-0.45, -0.27, -0.08, 0.21]}, "conductivity_mass_in_electron_masses": {"300 K": [0.77, 0.77, 0.76, 1.0], "600 K": [0.81, 0.81, 0.82, 1.1], "900 K": [0.88, 0.89, 0.9, 1.2]}, "seebeck_mass_in_electron_masses": {"300 K": [1.9, 1.9, 1.7, 0.63], "600 K": [1.4, 1.4, 1.3, 0.74], "900 K": [1.2, 1.2, 1.1, 0.77]}, "highest_power_factor_over_relaxation_time_1e10_W_per_m_K2_s": {"300 K": 12, "600 K": 20, "900 K": 25}, "doping_at_that_power_factor_per_cm3": {"300 K": 1e+20, "600 K": 2e+20, "900 K": 2e+20}, "seebeck_coefficient_at_that_power_factor_microvolt_per_K": {"300 K": -169, "600 K": -180, "900 K": -184}, "gap_of_these_bands_eV": 1.39}, "structure": {"cell": {"a": 8.795, "b": 4.226, "c": 10.663}, "sites": [["Bi", "4c", 0.1256, 0.25, 0.1285], ["Se", "4c", 0.3313, 0.25, 0.4511], ["I", "4c", 0.0152, 0.25, 0.6735]], "relaxed_in": "r²SCAN+rVV10", "starting_structure": "a measured one from the Crystallography Open Database"}, "ground_state": {"method": "r²SCAN+rVV10", "program": "dft", "energy_above_hull_meV_per_atom": 0, "magnetic_order": "none"}, "notes_on_the_results": {"notes": ["The bands are r²SCAN's, corrected by a fit to HSE06's own levels at 36 k-points. Near the edges the fit misses a point that is left out of it by about 4 meV, on average.", "The bands have a gap of 1.39 eV, against a gap of 1.11 eV in r²SCAN with spin–orbit coupling.", "Within 0.3 eV of their bottom, the conduction bands have minima at Γ (one valley).", "The sums count the calculated bands' states within 1.2 eV of the band edges, with BoltzTraP2's limit on the Fermi function's argument (fd._FD_XMAX) set to 60. For the second set, our script finds the mean squared velocity at each energy in bins of 0.005 meV, on up to eight randomly shifted k-meshes.", "BoltzTraP2 interpolated the bands from 623 k-points that symmetry leaves distinct, and misses further points near the edges by about 1 meV. The crystal's lattice planes lie up to 10.7 Å apart, so each k-point near a band edge was put on a line of 12 across the zone, at right angles to those planes. As a check, the sums were repeated with lines of half as many, and with a Fourier series that is smoother from one line to the next, each time with other random shifts. That changes the given tables of Seebeck coefficients and conductivities by 5% or less, with a coefficient's size taken as at least 86 μV/K and at most 500. Any that it changes by over 5%, or doesn't give, is null, as is an axis's coefficient wherever its conductivity is. So is any mass or power factor that rests on one, or itself changes by over 10%, or whose best doping isn't settled.", "The undoped values hang on the gap, and the coefficient above all on the assumption that electrons and holes have the same relaxation time. At 600 and 900 K they hold only for a perfect crystal, since a real one's defects can outnumber so few carriers. At 300 K so few carriers cross the gap that they aren't given."]}, "run_times": {"this_property": ["r²SCAN single point, 2 runs (12 atoms): 11 s (36 k-points) and 19 s (108 k-points) on 4 vCPUs (AMD EPYC).", "r²SCAN single point with band energies (12 atoms, 36 k-points, bands at 67 k-points): 10 s on 16 vCPUs (Intel Xeon).", "r²SCAN single point with band energies, 4 runs (12 atoms, 36 k-points): from 21 s (bands at 10 k-points) to 37 s (bands at 24 k-points) on 4 vCPUs (AMD EPYC), summing to 2.0 min.", "r²SCAN+SOC single point with band energies, 8 runs (12 atoms, 36 k-points): from 9 s (bands at 6 k-points) to 1.8 min (bands at 63 k-points) on 16 vCPUs, summing to 4.7 min.", "Gaussian-process model of a hybrid's correction to the bands, 3 runs: 2 s each on 4 vCPUs (AMD EPYC), summing to 6 s.", "HSE06+SOC single point with band energies, 3 runs (12 atoms, 8 k-points, light settings): from 70 s (bands at 9 k-points) to 5.8 min (bands at 12 k-points) on 32 vCPUs, summing to 11 min.", "r²SCAN+SOC single point with band energies, 5 runs (12 atoms, 36 k-points): from 57 s (bands at 72 k-points) to 86 s (bands at 73 k-points) on 16 vCPUs (Intel Xeon), summing to 6.0 min.", "BoltzTraP2, band interpolation and Boltzmann transport, 3 runs (12 atoms, 14 bands): from 18 s (623 irreducible k-points) to 29 s (420 irreducible k-points) on 4 vCPUs (AMD EPYC), summing to 75 s.", "BoltzTraP2, band interpolation and search for valleys (12 atoms, 14 bands, 267 irreducible k-points): 8 s on 4 vCPUs (AMD EPYC).", "Together these used 9.1 vCPU-hours."]}}